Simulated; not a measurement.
{"formula": "SrSb2", "space_group": "P2_1/m", "property": "pair of antisites", "of": {"defect": "Sb and Sr on each other's sites", "charge": 0}, "method": {"name": "r²SCAN+rVV10 supercell, relaxed in a fixed cell", "program": "dft", "known_error": "It wasn't checked against measurement; in seven tests a larger cell changed it by up to 0.34 eV, and may change it by more where the two atoms aren't neighbours or leave their sites."}, "notes": ["Two nearby atoms of unlike elements, from among Sb and Sr, were exchanged in a supercell of 72 atoms that repeats every 14.1 Å, and all atoms were relaxed in the fixed cell.", "An element's sites are numbered in the order in which the structure lists them.", "The values leave out spin–orbit coupling."], "caution": "The crystal's structure or ground state is in some doubt; see the notes after the results.", "values": {"energy_to_exchange_two_nearby_atoms_eV": 2.34}, "structure": {"cell": {"a": 4.907, "b": 4.296, "c": 9.225, "beta": 100.89}, "sites": [["Sr", "2e", 0.1014, 0.25, 0.2143], ["Sb", "2e", 0.4372, 0.25, 0.8908], ["Sb", "2e", 0.6883, 0.25, 0.4808]], "relaxed_in": "r²SCAN+rVV10", "starting_structure": "a calculated one from the Materials Project"}, "ground_state": {"method": "r²SCAN+rVV10", "program": "dft", "energy_above_hull_meV_per_atom": 0, "magnetic_order": "none"}, "notes_on_the_results": {"notes": ["The cheapest pair is Sb1–Sr (3.39 Å), whose exchange takes 2.34 eV.", "The mean distance to the atoms that were nearest to each site goes from 2.93 to 3.28 Å with Sr on Sb1's site and from 3.47 to 3.56 Å with Sb on Sr's site. The distances that shorten by 0.4 Å or more, to under 3.6 Å, are 1 Sb–Sr from 4.19 to 3.24 Å, 1 Sb–Sb from 3.47 to 2.77 Å, 1 Sb–Sr from 3.99 to 3.34 Å, 1 Sb–Sb from 3.40 to 2.90 Å and 1 Sb–Sr from 3.98 to 3.53 Å. Besides, 2 Sb and 1 Sr move by 0.7 to 1.4 Å.", "The swap is set against the supercell relaxed without it, which lies 0.04 eV above the undistorted crystal. A learned potential (PET-OMat) gave DFT its first guesses. It also pushed the atoms around this pair to look for other minima, and the lowest that it reached in that way led DFT to the same energy as another starting structure. Also relaxed: Sb2–Sr (3.47 Å) from its first guess, 0.46 eV higher; Sb2–Sr (3.47 Å) from a pushed guess, 0.51 eV higher; Sb1–Sr (3.67 Å), 0.83 eV higher; Sb2–Sr (3.41 Å) from a pushed guess, 0.88 eV higher; Sb2–Sr (3.53 Å), 0.93 eV higher; Sb2–Sr (3.41 Å) from its first guess, 0.96 eV higher.", "The remaining notes are on the crystal's structure and ground state.", "Learned potentials relaxed some other structures of this formula and put them higher, and DFT didn't calculate them, so one may still be lower.", "The ground state's bands, in r²SCAN+rVV10, touch or overlap only slightly, and that functional can close a real gap."]}, "run_times": {"this_property": ["The learned potential PET-OMat, relaxations of a supercell with an antisite pair (72 atoms, 5 defect positions): 70 s on 16 vCPUs (AMD EPYC).", "r²SCAN+rVV10 relaxation in a fixed cell, 11 runs (72 atoms, 4 k-points): from 9.4 min (spin-polarised, 3 steps) to 36 min (18 steps) on 16 vCPUs, summing to 3.3 h.", "r²SCAN+rVV10 single point, 19 runs (72 atoms): from 3.8 min to 11 min (both of those: 4 k-points, spin-polarised) on 16 vCPUs, summing to 2.1 h.", "r²SCAN+rVV10 single point, 2 runs (6 atoms): 10 s (48 k-points) and 22 s (288 k-points) on 4 vCPUs (Intel Xeon).", "r²SCAN+rVV10 single point (72 atoms, 4 k-points, spin-polarised): 6.5 min on 32 vCPUs (Intel Xeon).", "Together these used 90 vCPU-hours.", "Its runs, timed or not, include those on the perfect crystal."]}}